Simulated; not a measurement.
{"material": "amorphous SiO₂/largely crystalline HfO₂ with an oxide layer of 75% Pb and 25% Sr", "family": "dipole layers between amorphous silica and largely crystalline hafnia", "design": {"dopant": "Pb", "codopant": "Sr", "share": 25}, "added_cations_1e14_per_cm2": {"Pb": 5.44, "Sr": 1.81}, "method": "Learned potentials made this structure. NEP89 quenched the two films, and PET-MAD relaxed them, and then, with every mass set to 25 u, melted the middle of the stack at 5000 K, held it at 3200 K for 4.5 ps, cooled it to 1400 K in 9 ps and then to 100 K, and relaxed it. r²SCAN at 500 eV (PAW, Γ point, dipole correction) then relaxed it for up to 12 steps, towards 0.12 eV/Å. Atoms tagged 0 stayed where the potentials put them, and those tagged 2 moved as one body. The undoped stacks' and crystalline oxides' values were calculated beforehand in the DFT code, with the same PAW files. A threshold shift is the vacuum step of a blank, which is the same stack with a layer of HfO₂, less this stack's.", "check_against_measurements": "This method missed its check: for six elements, differences between mean shifts were 0.32 V off, where 0.25 was allowed and predicting no change gives 0.44. That supports a large change's direction, and not its size. The other quantities are unchecked. No measured shift was compared for Pb. Measured with Sr alone, in other stacks: the most negative of five caps of unknown dose (Kirsch et al., Applied Physics Letters, 2008), whose shifts were 0.25 to 0.6 V in size (Sivasubramani et al., VLSI Symposium 2007).", "limits": "There is no silicon channel, gate metal or fixed charge, and the layer was put at the interface by hand. The potentials have no explicit long-range electrostatics. PET-MAD's energies favour large dipoles more than r²SCAN's do, so it probably exaggerates differences between layers. The slab's free faces can set its gap. The melt's height is fixed by an assumed volume for each oxide, which the added thickness mostly repeats.", "note": "This is one small glass. Its step scatters from glass to glass by 0.6 to 1.2 V, depending on the layer, so only the mean of many is a prediction. A state's shares are as the DFT code divides it among the atoms, and another division would give other shares.", "zero_of_the_shifts": "The blank only adds HfO₂ to HfO₂, which should shift nothing, yet its vacuum step lies 0.26 ± 0.05 V from that of the stack with no layer, for an unknown cause. So the zero of these shifts is unsure by about that much, and those from the blank were mostly more negative than the measured ones.", "threshold_shift_of_all_cells_V": {"mean": -1.01, "standard_error": 0.082, "cells": 128, "mean_from_the_stack_with_no_layer": -0.745}, "r2SCAN": {"vacuum_step_hafnia_less_silica_eV": -0.318, "slab_gap_eV": 2.97, "highest_filled_state_shares": {"O": 0.95, "Si": 0.0, "Hf": 0.04, "Sr": 0.0, "Pb": 0.0}, "lowest_empty_state_shares": {"O": 0.35, "Si": 0.02, "Hf": 0.01, "Sr": 0.0, "Pb": 0.62}, "threshold_shift_V": -2.067, "largest_force_left_eV_per_angstrom": 1.012, "dopants": {"Pb": {"effective_coordination_number": 2.64, "oxygen_bond_angstrom": 2.241, "share_of_its_oxygens_on_Si": 0.73, "share_of_its_oxygens_on_Hf": 0.4}, "Sr": {"effective_coordination_number": 6.09, "oxygen_bond_angstrom": 2.507, "share_of_its_oxygens_on_Si": 0.58, "share_of_its_oxygens_on_Hf": 0.58}}, "Si_O_Si_bridges": 41, "oxygens_on_one_Si": 14, "O_O_bonds": 0}, "structure_from_the_learned_potentials": {"cell_angstrom": [10.5, 10.5, 30.0], "elements": "O Si Si Si O O O Si O O O Si Si O Si O Si Si Si O Si O O Si O O O Si Si O O O O O Si O O Si O O Si O O O O Si O O Si O O O O Si O Si O O O Si Si O O Si O O O O O O O O Hf O O Hf O O O O Hf O O Hf Hf O Hf O O O Hf O Hf O O O O O Hf O Hf O O O Hf O O Hf O O Hf Hf O O Hf O O O O Hf Hf O O O O Hf O Hf O O Hf O O O Hf O O O Hf O Hf O O Hf Sr O Pb O Pb O Sr O Pb O O O Pb O Pb Pb", "tags": "1110001111100100011011100101100111000101100000110010101100000111001000012121221112122112221111122121211122121111212222112211112222121122222211211111111111111111", "positions_angstrom": [[2.203, 4.624, 12.432], [3.223, 5.68, 13.087], [6.373, 7.375, 9.468], [1.159, 3.825, 6.244], [6.919, 7.622, 6.259], [6.469, 1.469, 6.481], [10.13, 4.033, 10.151], [9.411, 2.629, 10.65], [1.54, 1.1, 13.515], [7.857, 0.092, 11.298], [4.509, 0.182, 18.63], [8.874, 3.632, 6.569], [10.361, 4.846, 8.744], [3.719, 9.248, 14.05], [3.841, 4.795, 6.047], [1.033, 4.197, 7.83], [7.846, 0.888, 7.158], [7.189, 1.069, 10.204], [4.67, 9.919, 10.164], [4.77, 3.497, 5.648], [8.238, 5.714, 14.738], [9.82, 1.395, 9.705], [5.442, 7.83, 12.77], [8.081, 8.376, 7.143], [1.217, 0.791, 8.48], [7.325, 5.938, 13.356], [1.856, 8.238, 7.661], [3.87, 9.884, 17.245], [0.299, 0.106, 9.609], [8.982, 2.022, 6.862], [10.392, 9.069, 9.113], [2.404, 9.211, 17.331], [5.54, 8.594, 10.077], [2.89, 5.656, 14.67], [2.26, 1.358, 7.378], [3.602, 4.779, 7.647], [3.718, 9.927, 8.871], [0.331, 0.841, 12.538], [2.317, 4.683, 5.455], [7.77, 2.581, 10.59], [3.924, 8.478, 12.665], [7.567, 8.204, 8.702], [1.594, 2.268, 6.229], [10.159, 4.002, 5.617], [4.715, 6.122, 5.726], [6.066, 3.047, 6.532], [4.816, 5.374, 12.676], [5.567, 0.789, 10.251], [0.318, 7.854, 8.137], [0.245, 6.421, 8.91], [0.793, 10.488, 11.166], [8.157, 9.908, 6.602], [2.93, 7.214, 12.463], [4.162, 3.597, 8.589], [7.356, 5.912, 16.109], [6.085, 6.358, 12.374], [7.372, 3.883, 6.007], [3.384, 2.216, 8.19], [7.768, 0.681, 8.744], [3.17, 9.232, 7.494], [5.41, 7.195, 6.736], [4.024, 3.948, 10.121], [6.622, 6.431, 10.797], [7.977, 10.263, 12.896], [5.585, 6.609, 8.251], [2.811, 0.039, 6.601], [3.819, 9.677, 11.532], [9.612, 7.793, 7.016], [8.996, 4.578, 7.892], [4.389, 8.449, 6.804], [5.712, 3.369, 8.103], [7.896, 8.649, 13.049], [4.306, 0.069, 24.116], [0.895, 5.524, 16.92], [5.779, 0.07, 22.731], [3.274, 0.004, 20.456], [3.014, 8.827, 24.488], [8.299, 7.068, 22.537], [7.156, 0.261, 18.923], [7.062, 7.159, 18.805], [0.638, 1.937, 19.454], [8.302, 3.569, 22.538], [9.643, 8.757, 20.126], [4.306, 3.57, 24.119], [6.891, 5.322, 23.023], [4.399, 8.656, 20.115], [0.588, 5.274, 18.981], [5.774, 7.071, 22.729], [0.207, 1.819, 24.539], [0.207, 8.821, 24.542], [5.756, 1.81, 19.364], [1.608, 7.138, 19.012], [8.467, 3.57, 20.401], [4.396, 1.733, 20.802], [4.247, 5.552, 19.963], [3.053, 0.07, 22.53], [5.454, 8.818, 24.544], [1.902, 8.929, 20.874], [9.558, 3.569, 24.119], [7.262, 3.112, 18.683], [1.64, 5.324, 23.017], [1.932, 1.898, 20.975], [1.886, 5.305, 20.87], [9.392, 6.43, 18.576], [1.644, 1.822, 23.016], [0.522, 7.073, 22.726], [9.841, 3.387, 18.677], [6.894, 1.82, 23.024], [7.108, 1.867, 20.934], [9.859, 0.433, 18.677], [6.149, 8.937, 18.833], [8.422, 6.882, 20.366], [5.778, 3.571, 22.732], [7.186, 5.241, 20.81], [1.643, 8.822, 23.015], [0.528, 0.071, 22.726], [0.205, 5.321, 24.542], [5.452, 5.321, 24.545], [10.327, 8.509, 17.137], [3.325, 3.686, 20.338], [9.556, 7.07, 24.119], [8.304, 0.064, 22.538], [9.725, 5.209, 20.614], [9.233, 4.477, 14.643], [4.562, 3.254, 18.756], [8.573, 0.018, 20.425], [3.051, 3.572, 22.535], [9.561, 0.068, 24.118], [8.265, 5.322, 24.492], [8.267, 1.822, 24.494], [0.746, 9.075, 18.811], [3.011, 5.326, 24.488], [10.095, 2.263, 12.083], [4.879, 8.584, 17.246], [6.892, 8.82, 23.022], [3.047, 7.079, 22.533], [0.526, 3.572, 22.727], [3.015, 1.823, 24.488], [4.303, 7.072, 24.117], [5.455, 1.82, 24.545], [3.075, 7.075, 20.435], [1.849, 3.565, 18.96], [8.265, 8.819, 24.495], [8.609, 7.446, 17.031], [6.098, 9.011, 15.05], [9.639, 10.44, 13.228], [1.614, 7.486, 15.877], [1.844, 0.318, 19.068], [8.53, 1.743, 17.29], [9.186, 7.097, 14.965], [5.884, 5.143, 18.154], [9.644, 1.829, 20.806], [3.79, 0.988, 13.997], [4.216, 0.423, 16.081], [7.461, 9.005, 17.066], [6.943, 0.45, 13.867], [0.956, 4.11, 15.199], [7.172, 8.879, 20.812], [2.436, 2.955, 11.15], [9.858, 7.861, 12.921]]}, "structure_after_r2SCAN": {"cell_angstrom": [10.5, 10.5, 30.0], "elements": "O Si Si Si O O O Si O O O Si Si O Si O Si Si Si O Si O O Si O O O Si Si O O O O O Si O O Si O O Si O O O O Si O O Si O O O O Si O Si O O O Si Si O O Si O O O O O O O O Hf O O Hf O O O O Hf O O Hf Hf O Hf O O O Hf O Hf O O O O O Hf O Hf O O O Hf O O Hf O O Hf Hf O O Hf O O O O Hf Hf O O O O Hf O Hf O O Hf O O O Hf O O O Hf O Hf O O Hf Sr O Pb O Pb O Sr O Pb O O O Pb O Pb Pb", "tags": "1110001111100100011011100101100111000101100000110010101100000111001000012121221112122112221111122121211122121111212222112211112222121122222211211111111111111111", "positions_angstrom": [[2.266, 4.714, 12.46], [3.306, 5.786, 13.042], [6.376, 7.386, 9.466], [1.159, 3.825, 6.244], [6.919, 7.622, 6.259], [6.469, 1.469, 6.481], [10.127, 4.061, 10.158], [9.401, 2.65, 10.637], [1.547, 1.141, 13.469], [7.933, 0.091, 11.21], [4.626, 0.872, 18.355], [8.874, 3.632, 6.569], [10.361, 4.846, 8.744], [3.701, 9.339, 14.006], [3.841, 4.795, 6.047], [1.033, 4.197, 7.83], [7.846, 0.888, 7.158], [7.197, 1.091, 10.191], [4.685, 9.94, 10.144], [4.77, 3.497, 5.648], [8.174, 6.083, 14.853], [9.832, 1.441, 9.674], [5.463, 7.921, 12.752], [8.081, 8.376, 7.143], [1.217, 0.791, 8.48], [7.392, 6.051, 13.376], [1.856, 8.238, 7.661], [3.999, 10.45, 17.077], [0.282, 0.123, 9.606], [8.982, 2.022, 6.862], [10.392, 9.069, 9.113], [2.465, 9.935, 17.096], [5.53, 8.602, 10.056], [3.041, 5.883, 14.631], [2.26, 1.358, 7.378], [3.602, 4.779, 7.647], [3.718, 9.927, 8.871], [0.306, 0.882, 12.544], [2.317, 4.683, 5.455], [7.764, 2.605, 10.567], [3.942, 8.55, 12.639], [7.567, 8.204, 8.702], [1.594, 2.268, 6.229], [10.159, 4.002, 5.617], [4.715, 6.122, 5.726], [6.066, 3.047, 6.532], [4.888, 5.464, 12.651], [5.584, 0.803, 10.236], [0.318, 7.854, 8.137], [0.245, 6.421, 8.91], [0.741, 10.506, 11.17], [8.157, 9.908, 6.602], [2.973, 7.283, 12.364], [4.162, 3.597, 8.589], [7.176, 6.778, 15.971], [6.153, 6.464, 12.383], [7.372, 3.883, 6.007], [3.384, 2.216, 8.19], [7.768, 0.681, 8.744], [3.17, 9.232, 7.494], [5.41, 7.195, 6.736], [4.022, 3.949, 10.119], [6.677, 6.483, 10.802], [7.97, 10.249, 12.806], [5.585, 6.609, 8.251], [2.811, 0.039, 6.601], [3.826, 9.735, 11.502], [9.612, 7.793, 7.016], [8.996, 4.578, 7.892], [4.389, 8.449, 6.804], [5.712, 3.369, 8.103], [7.944, 8.638, 12.917], [4.439, 0.826, 23.91], [1.166, 6.264, 16.819], [5.911, 0.827, 22.525], [3.403, 0.758, 20.249], [3.146, 9.583, 24.282], [8.431, 7.825, 22.33], [7.235, 0.957, 18.788], [7.235, 7.884, 18.64], [0.743, 2.653, 19.252], [8.435, 4.326, 22.332], [9.754, 9.453, 19.94], [4.439, 4.326, 23.912], [7.023, 6.079, 22.816], [4.522, 9.434, 19.991], [0.746, 6.032, 18.879], [5.906, 7.827, 22.523], [0.34, 2.576, 24.333], [0.34, 9.577, 24.335], [5.906, 2.552, 19.112], [1.716, 7.894, 18.847], [8.57, 4.337, 20.204], [4.549, 2.465, 20.555], [4.347, 6.291, 19.816], [3.186, 0.827, 22.324], [5.587, 9.575, 24.338], [2.013, 9.7, 20.658], [9.691, 4.326, 23.913], [7.346, 3.946, 18.444], [1.773, 6.081, 22.811], [2.063, 2.65, 20.754], [2.006, 6.051, 20.669], [9.524, 7.107, 18.382], [1.776, 2.578, 22.809], [0.655, 7.83, 22.52], [9.968, 4.16, 18.454], [7.026, 2.576, 22.818], [7.23, 2.659, 20.694], [10.019, 1.093, 18.563], [6.278, 9.648, 18.711], [8.576, 7.627, 20.196], [5.911, 4.327, 22.526], [7.308, 5.985, 20.614], [1.775, 9.579, 22.808], [0.66, 0.828, 22.519], [0.338, 6.078, 24.335], [5.584, 6.078, 24.338], [10.423, 9.183, 16.92], [3.444, 4.4, 20.131], [9.689, 7.827, 23.912], [8.437, 0.82, 22.332], [9.86, 5.944, 20.462], [8.88, 4.687, 15.259], [4.655, 3.988, 18.534], [8.701, 0.775, 20.197], [3.184, 4.329, 22.328], [9.694, 0.824, 23.912], [8.397, 6.079, 24.286], [8.4, 2.579, 24.287], [0.83, 9.861, 18.622], [3.144, 6.083, 24.282], [10.059, 2.292, 12.076], [4.886, 9.073, 17.25], [7.024, 9.577, 22.816], [3.179, 7.836, 22.326], [0.658, 4.329, 22.52], [3.147, 2.58, 24.281], [4.436, 7.828, 23.911], [5.588, 2.576, 24.338], [3.192, 7.845, 20.246], [1.964, 4.298, 18.746], [8.397, 9.576, 24.288], [8.686, 8.124, 16.893], [6.046, 9.122, 15.033], [9.612, 10.483, 13.234], [1.65, 8.238, 15.728], [2.002, 1.074, 18.838], [8.721, 3.038, 16.86], [9.364, 7.282, 14.902], [5.895, 5.953, 18.026], [9.766, 2.598, 20.599], [3.888, 1.095, 13.721], [4.473, 0.767, 15.79], [7.504, 9.651, 16.884], [6.836, 0.449, 13.637], [1.34, 4.652, 15.459], [7.299, 9.588, 20.624], [2.384, 3.044, 11.162], [9.955, 7.944, 12.819]]}, "run_times": ["melt and quench of 2 cells with the learned potential PET-MAD, 64 runs (160 atoms): 2,044 to 4,398 s each on 4 vCPUs (AMD EPYC, Intel Xeon).", "r²SCAN relaxation, 128 runs (160 atoms): 132 to 1,260 s each on 16 vCPUs (AMD EPYC, Intel Xeon).", "HSE06 single point, 4 runs (160 atoms): 402 to 963 s each on 16 vCPUs (AMD EPYC, Intel Xeon)."]}